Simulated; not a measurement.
{"formula": "Rb3AcNb2O8", "space_group": "P-3m1", "property": "orbital make-up of the electronic states", "method": {"name": "r²SCAN, with Löwdin's projections of the states", "program": "our DFT code", "known_error": "In our tests on 61 crystals, our DFT code and VASP agreed within 0.05 eV on a centre and 1 point on a share nine times in ten, but another choice of orbitals often changes a share by 10 to 60% of itself, and typically moves a centre by 0.1 eV, or by 0.3 for an early metal's d and 0.7 for a metal's p."}, "notes": ["Our DFT code projects the states on free atoms' orbitals, made orthogonal by Löwdin's method, and our own script averages over energy, so counts and shares are approximate.", "A shell's centre is the mean energy of the middle 80% of its filled states, over all its element's atoms, and its marks are the means around their 10% and 90% points. Its count includes its share of the bonds, so a formally empty shell has one too.", "What a shell has below the lowest energy that is counted, as in the 2s bands of N, O and F, is left out, so its count can be short.", "Energies are from the valence-band top, and states are counted down to −12 eV, or −17 for Rb 4p. A shell may have gaps between its marks, so its centre is a mean and needn't be a level. Weight in a distant band can pull a mark far out, and the centre too.", "The shares of the highest filled and the lowest empty state are means over any states that are degenerate with them. Those within 0.3 eV can differ, since a flatter band nearby can outweigh that state.", "The d shell of Ac is wide enough to take in part of the neighbours' states, so its weight in the filled states can be too high.", "The f shell of Ac is empty in the free atom, so its count is mixed in from other states, and its weight in the filled states depends much on the projection.", "These states are calculated without spin–orbit coupling, which would split Rb 4p.", "The remaining notes are on the crystal's structure and ground state.", "In a wide-gap oxide of Ti, V, Nb, Ta, Mo or W, the gap in r²SCAN is typically 0 to 15% below the measured edge of absorption, by our tests."], "caution": "Some of these results are doubtful; see the notes after them.", "values": {"filled_shells": {"Rb 4p": {"electrons_per_atom": 5.9, "centre_eV": -8.93, "lower_mark_eV": -9.0, "upper_mark_eV": -8.8}, "Ac 6d": {"electrons_per_atom": 1.1, "centre_eV": -2.06, "lower_mark_eV": -4.5, "upper_mark_eV": -0.7}, "Ac 5f": {"electrons_per_atom": 0.5, "centre_eV": -1.41, "lower_mark_eV": -5.1, "upper_mark_eV": -0.4}, "Nb 4d": {"electrons_per_atom": 2.8, "centre_eV": -2.38, "lower_mark_eV": -2.9, "upper_mark_eV": -1.8}, "O 2p": {"electrons_per_atom": 4.9, "centre_eV": -1.25, "lower_mark_eV": -2.7, "upper_mark_eV": -0.2}}, "shares_within_0.3_eV_of_the_valence_band_top_percent": {"O 2p": 96, "Nb 4d": 1, "the rest": 2}, "shares_within_0.3_eV_of_the_conduction_band_bottom_percent": {"Nb 4d": 13, "Ac 6d": 8, "O 2p": 4, "the rest": 75}, "shares_of_the_highest_filled_state_percent": {"O 2p": 98, "Nb 4d": 1, "the rest": 2}, "shares_of_the_lowest_empty_state_percent": {"Ac 6d": 2, "O 2p": 1, "the rest": 97}}, "structure": {"cell": {"a": 6.426, "c": 8.069}, "sites": [["Rb", "1a", 0, 0, 0], ["Rb", "2d", "1/3", "2/3", 0.3207], ["Ac", "1b", 0, 0, 0.5], ["Nb", "2d", "1/3", "2/3", 0.7731], ["O", "2d", "1/3", "2/3", 0.995], ["O", "6i", 0.1765, 0.8235, 0.6884]], "relaxed_in": "r²SCAN", "starting_structure": "a calculated one from the Alexandria database"}, "ground_state": {"method": "r²SCAN", "program": "our DFT code", "energy_above_hull_meV_per_atom": 21, "magnetic_order": "none"}, "notes_on_the_results": {"notes": ["The highest energy at which Rb 4p holds most of the states is −8.80 eV, and the next band begins 5.80 eV above that.", "The rest of the states lies in shells that aren't named, such as most elements' outer s, or in no orbital, as between the atoms. At the conduction-band bottom it is so large that the named shells are a poor description. Most metals' empty p shells aren't projected on, so their neighbours' counts and shares take in part of that weight."]}, "run_times": {"this_property": ["Our DFT code, r²SCAN single point with density of states (14 atoms, 75 k-points, 700-point k-mesh for the density of states): 22 s on 16 vCPUs (Intel Xeon)."]}}